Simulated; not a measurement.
{"formula": "K2Dy4Cu4Se9", "space_group": "C2/m", "property": "band gap under pressure", "method": {"name": "r²SCAN, from cells of slightly less and more volume with the shape and atoms relaxed, at 0 K", "program": "our DFT code", "known_error": "In our tests of r²SCAN on nine mostly stiff crystals without moments, the gap's dE/d ln V was on average 1.0 eV from the measured one and its dE/dP 7 meV per GPa, though a soft crystal's error per GPa can be many times that; none of those tests used our PAW files with 4f in the core."}, "notes": ["With 4f held in the core, the band edges are those of the other electrons, and the real crystal may have a 4f level between them.", "The remaining notes are on the crystal's structure and ground state.", "Dy is calculated as trivalent, with its 4f electrons held in the core, so their moment and levels are left out. Its PAW file is pslibrary's, regenerated with an added f projector that was set by agreement with VASP.", "r²SCAN puts Cu's and Ag's filled d levels too high, so such a compound's gap is typically 0.6 to 1.1 eV too narrow, and can close."], "values": {"gap_slope_with_pressure_meV_per_GPa": -47.6, "gap_slope_with_log_volume_eV": 2.42, "least_direct_gap_slope_with_log_volume_eV": 1.86, "hydrostatic_bulk_modulus_GPa": 50.7}, "structure": {"cell": {"a": 14.223, "b": 4.092, "c": 16.445, "beta": 109.27}, "sites": [["K", "4i", 0.0321, 0, 0.7683], ["Dy", "4i", 0.2329, 0, 0.604], ["Dy", "4i", 0.345, 0, 0.9443], ["Cu", "4i", 0.2408, 0, 0.2286], ["Cu", "4i", 0.4265, 0, 0.5293], ["Se", "2a", 0, 0, 0], ["Se", "4i", 0.1353, 0, 0.4236], ["Se", "4i", 0.3015, 0, 0.1046], ["Se", "4i", 0.3548, 0, 0.7776], ["Se", "4i", 0.3922, 0, 0.3703]], "relaxed_in": "r²SCAN", "starting_structure": "a calculated one from the Materials Project"}, "ground_state": {"method": "r²SCAN", "program": "our DFT code", "energy_above_hull_meV_per_atom": 5, "band_gap_eV": 0.94, "magnetic_order_without_4f_moments": "none"}, "notes_on_the_results": {"notes": ["With 2% less and more volume (steps of 0.02 in ln V), and the shape and atoms relaxed, the pressure changes by +1.06 and −0.97 GPa, which is a bulk modulus of 50.7 GPa. Each 1% of volume changes a by 0.38%, b by 0.27% and c by 0.37%, and the angles too.", "The r²SCAN gap changes by −49 meV when squeezed and by +48 meV when stretched, so dE/d ln V is 2.42 eV and dE/dP is −47.6 meV per GPa.", "The least direct gap changes by −37 meV when squeezed and by +37 meV when stretched, so its dE/d ln V is 1.86 eV and its dE/dP is −36.7 meV per GPa."]}, "run_times": {"this_property": ["Our DFT code, r²SCAN relaxation in a fixed cell, 7 runs (19 atoms, 108 k-points): from 20 s (1 step) to 1.9 min (4 steps) on 16 vCPUs, summing to 8.2 min.", "Our DFT code, r²SCAN single point with band energies, 3 runs (19 atoms): from 29 s (60 k-points, bands at 35 k-points) to 46 s (60 k-points, bands at 39 k-points) on 16 vCPUs (Intel Xeon), summing to 1.9 min.", "Together these used 2.7 vCPU-hours."]}}